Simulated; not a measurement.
{"molecule": "Mo(CO)4(PF3)", "what": "How tetracarbonyl(trifluorophosphine)molybdenum ionises, takes up an electron and breaks into ions, in the gas", "formula": "C4F3MoO4P", "ligands": {"CO": "carbonyl", "PF3": "trifluorophosphine"}, "about": "Each species is calculated as one molecule in vacuum, in its lowest form found. Molecules are chosen to fill series, and some have never been made.", "series": ["The ions of M(CO)4(PF3), in the gas", "The ions of Mo(CO)4L (L neutral), in the gas", "The ions of Mo(CO)ₙ(PF3), in the gas", "The ions of Mo(CO)₅₋ₙ(PF3)ₙ, in the gas", "Ions by the loss of CO from M(CO)4(PF3), in the gas", "Ions by the loss of CO from Mo(CO)4L (L neutral), in the gas", "Ions by the loss of CO from Mo(CO)ₙ(PF3), in the gas", "Ions by the loss of PF3 from M(CO)4(PF3), in the gas", "Ions by the loss of L from Mo(CO)4L (L neutral), in the gas", "Ions by the loss of PF3 from Mo(CO)ₙ(PF3), in the gas"], "method": {"program": "PySCF 2.15.1, with density fitting. Our own code converges most of its orbitals, by direct minimisation, moves the atoms, and does some of its sums in a faster order.", "structures": "Relaxed in ωB97X-D3(BJ) and def2-TZVP (def2-SVP on C and H past 12 atoms), with core potentials beyond Kr, and with diffuse s and p functions for an anion. Differences of its forces gave the harmonic vibrations. Hirshfeld's charges and spins rest on spherical, spin-restricted Hartree–Fock atoms in their ground configurations, with fractional fillings.", "search": "A neutral's shapes, conformers and spins were searched with the learned potential OrbMol-v2, and then with DFT. Each ion was relaxed in its likely spins, first in def2-SVP, from the neutral's structure, from forms that the potential proposed and, with up to 8 atoms, from stretched and bent ones. It's the lowest form that any start reached, even if its bonds changed. Other isomers weren't searched for, and may lie lower.", "energies": "Differences of single points on those structures, with all electrons and scalar relativity (X2C), in x2c-TZVPPall with diffuse s, p and d functions (on H, x2c-TZVPall with a diffuse s). Each electronic state is the lowest found in ωB97X-D3(BJ), and the other methods start from it. Open shells are unrestricted, and so is a singlet where that was found to lower it. The main method is ωB97M-V, whose VV10 term is added after convergence, and B2GP-PLYP is a double hybrid. Each species has the spin that is lowest in ωB97M-V, unless all three other functionals put another lower. PBE0, and r²SCAN more so, tend to spread a hole or an extra electron too widely, which makes such ions too stable. An anion counts only if it holds its electron, in ωB97M-V and at its own structure, since the energy of one that doesn't depends on the basis.", "shared_terms": "Every method's value includes the same spin–orbit shift, from two-component X2C with Boettger's screening, in a split-valence basis, with 30% exact and 70% non-collinear Slater exchange, whose spin part is scaled where a transition metal's spin would otherwise change. In tests that scaling itself lowered a state by up to 0.14 eV (2% of an ionisation energy), and which states had it isn't recorded. The shift can also miss much of a degenerate level's lowering, which matters most in small radicals of heavy metals. Adiabatic values and thresholds are for 0 K, with the same unscaled zero-point energies. Vertical ones have none. An affinity is positive where the anion lies below the neutral.", "neutrals_whose_search_was_refined_in_PBE0-D3(BJ)_in_dft": ["Mo(CO)4(PF3)", "CO", "Mo(CO)4", "PF3"]}, "checks_against_measurements": ["On 24 measured vertical ionisation energies of transition metals' compounds (d⁰ and d¹⁰ halides and oxides, metallocenes and two carbonyls), ωB97M-V is off by a mean of 0.22 eV (2.3%), which passes the limit of 5% that was set beforehand, as do its trends. It had no case like this one, so this counts as unchecked.", "On 23 measured adiabatic ionisation energies of transition metals' compounds (small oxides, carbonyls, Cp compounds and three monofluorides), ωB97M-V is off by a mean of 0.22 eV (2.9%), which passes the limit of 5% that was set beforehand, as do its trends. It had no case like this one, so this counts as unchecked.", "On 36 measured adiabatic electron affinities of transition metals' compounds (mostly oxides and carbonyls, with only two halides), ωB97M-V is off by a mean of 0.20 eV (9.8%), which passes the limit of 12% that was set beforehand, as do its trends. It had no case like this one, so this counts as unchecked.", "On 14 measured vertical detachment energies (two thirds of them of metal halides' closed-shell anions), ωB97M-V is off by a mean of 0.13 eV (2.7%), but that is too few to judge. It gave no value for 1 more. Its mean signed error is -2.0%, and its largest is 0.22 eV. Its differences between related molecules are 17% off, and 5 of the 5 that are clearly not zero have the right sign. The other methods' mean errors are PBE0-D3(BJ) 11.1% on 14, r²SCAN-D4 15.0% on 14, B2GP-PLYP-D3(BJ) 5.4% on 14, CCSD(T) 1.2% on 14.", "On 16 measured thresholds of dissociative ionisation (of halomethanes, three hydrides and three carbonyls), ωB97M-V is off by a mean of 0.25 eV (2.1%), which passes the limit of 3% that was set beforehand, as do its trends. It had no case like this one, so this counts as unchecked.", "Vertical affinities and the other thresholds have no check of their own."], "check_of_the_search": "120 of these molecules, of up to 25 atoms, were drawn at random and calculated again from other starts, with twice the search. Of 63 main-group ones, 59 kept their ionisation energies and adiabatic affinity within 0.05 eV (about 0.5% of an ionisation energy), and in 1 a value changed by over 0.2 eV or only one search found the ion. Of 57 with a transition metal, 54 kept their ionisation energies and adiabatic affinity within 0.05 eV (about 0.5% of an ionisation energy), and in none a value changed by over 0.2 eV or only one search found the ion.", "check_in_a_second_code": "Psi4 1.11 repeated ωB97M-V's single points for 56 small molecules drawn at random, from its own first guess and with no search for the electronic state. Of 99 adiabatic ionisation energies and affinities, 88 agree within 0.02 eV (about 0.2% of an ionisation energy, or 1% of an affinity), and 9 differ by over 0.1 eV. In 8 of those Psi4's total energies are the higher, as they would be if it stopped in a higher state. The median difference is 0.3 meV. ", "doubts": ["Some of these results are doubtful; see the notes after them."], "ionisation": {"vertical_ionisation_energy": {"eV": {"ωB97M-V": 8.35, "PBE0-D3(BJ)": 8.64, "r²SCAN-D4": 8.73, "B2GP-PLYP-D3(BJ)": 8.74}, "agreement": "They agree on its sign, and span 0.39 eV (5% of ωB97M-V's).", "of_which_eV": {"spin–orbit": -0.01}}, "adiabatic_ionisation_energy": {"eV": {"ωB97M-V": 7.94, "PBE0-D3(BJ)": 8.32, "r²SCAN-D4": 8.46, "B2GP-PLYP-D3(BJ)": 8.46}, "agreement": "They agree on its sign, and span 0.52 eV (7% of ωB97M-V's).", "of_which_eV": {"zero-point": -0.02, "spin–orbit": 0.0}}, "the_ion's_relaxation_from_the_neutral's_structure_in_ωB97M-V_eV": -0.39, "the_orbital_that_is_emptied_in_ωB97M-V": {"percent_on": {"Mo 4d": 68, "O 2p": 19, "C 2p": 11}, "rms_radius_Å": 1.8, "without_that_electron_it_is_a": "doublet"}}, "attachment": {"vertical_electron_affinity": {"eV": {"ωB97M-V": 1.73, "PBE0-D3(BJ)": 1.9, "r²SCAN-D4": 1.95, "B2GP-PLYP-D3(BJ)": 1.88}, "agreement": "They agree on its sign, and span 0.22 eV (13% of ωB97M-V's).", "of_which_eV": {"spin–orbit": 0.0}}, "adiabatic_electron_affinity": {"eV": {"ωB97M-V": 2.01, "PBE0-D3(BJ)": 2.16, "r²SCAN-D4": 2.27, "B2GP-PLYP-D3(BJ)": 2.16}, "agreement": "They agree on its sign, and span 0.26 eV (13% of ωB97M-V's).", "of_which_eV": {"zero-point": 0.04, "spin–orbit": 0.0}}, "anion's_vertical_detachment_energy": {"eV": {"ωB97M-V": 2.31, "PBE0-D3(BJ)": 2.46, "r²SCAN-D4": 2.5, "B2GP-PLYP-D3(BJ)": 2.42}, "agreement": "They agree on its sign, and span 0.19 eV (8% of ωB97M-V's).", "of_which_eV": {"spin–orbit": 0.0}}, "the_ion's_relaxation_from_the_neutral's_structure_in_ωB97M-V_eV": -0.24, "the_extra_electron's_orbital_in_the_relaxed_anion_in_ωB97M-V": {"percent_on": {"C 2p": 41, "Mo 4d": 25, "O 2p": 17, "Mo 5s": 6, "beyond the free atoms' filled and partly filled shells": 6}, "rms_radius_Å": 2.2, "without_that_electron_it_is_a": "singlet"}}, "breaking": {"a_threshold_is": "The least energy that an electron has to bring, for two parts at rest in their lowest forms. An ion can appear later than that, since no barrier or rate of breaking is calculated, and attachment happens only at the molecule's resonances, which aren't calculated either. A negative threshold means that the step gives out energy. To break a bond into neutrals or an ion pair, an electron usually has to excite the molecule first, which can take several eV more than the energy given. Only the breaks that are listed were calculated, and another, such as one within a ligand or the loss of H2 or HX, may need less.", "breaks": [{"parts": [{"species": "Mo(CO)3(PF3)", "name": "tricarbonyl(trifluorophosphine)molybdenum", "spins": {"Mo(CO)3(PF3)": "singlet", "Mo(CO)3(PF3)⁺": "doublet", "Mo(CO)3(PF3)⁻": "doublet"}, "in_ωB97M-V_eV": {"adiabatic ionisation energy": 7.81, "adiabatic electron affinity": 1.73}}, {"species": "CO", "name": "carbon monoxide", "spins": {"CO": "singlet", "CO⁺": "doublet"}, "in_ωB97M-V_eV": {"adiabatic ionisation energy": 14.21}, "notes": ["No form of CO⁻ was found that holds its electron and lies less than 1 eV above CO, in ωB97X-D3(BJ) and without zero-point energy."]}], "thresholds": [{"bond dissociation energy at 0 K": "Mo(CO)4(PF3) → Mo(CO)3(PF3) + CO", "eV": {"ωB97M-V": 1.54, "PBE0-D3(BJ)": 1.74, "r²SCAN-D4": 1.78, "B2GP-PLYP-D3(BJ)": 1.73}, "agreement": "They agree on its sign, and span 0.24 eV (16% of ωB97M-V's).", "of_which_eV": {"zero-point": -0.08, "spin–orbit": 0.0}}, {"dissociative ionisation": "e⁻ + Mo(CO)4(PF3) → Mo(CO)3(PF3)⁺ + CO + 2 e⁻", "eV": {"ωB97M-V": 9.36, "PBE0-D3(BJ)": 9.88, "r²SCAN-D4": 10.02, "B2GP-PLYP-D3(BJ)": 10.03}, "agreement": "They agree on its sign, and span 0.67 eV (7% of ωB97M-V's).", "of_which_eV": {"zero-point": -0.09, "spin–orbit": 0.0}, "dissociation_energy_of_Mo(CO)4(PF3)⁺_into_these_in_ωB97M-V_eV": 1.41}, {"dissociative ionisation": "e⁻ + Mo(CO)4(PF3) → Mo(CO)3(PF3) + CO⁺ + 2 e⁻", "eV": {"ωB97M-V": 15.76, "PBE0-D3(BJ)": 15.71, "r²SCAN-D4": 15.62, "B2GP-PLYP-D3(BJ)": 15.76}, "agreement": "They agree on its sign, and span 0.14 eV (1% of ωB97M-V's).", "of_which_eV": {"zero-point": -0.08, "spin–orbit": 0.0}, "dissociation_energy_of_Mo(CO)4(PF3)⁺_into_these_in_ωB97M-V_eV": 7.81}, {"dissociative attachment": "e⁻ + Mo(CO)4(PF3) → Mo(CO)3(PF3)⁻ + CO", "eV": {"ωB97M-V": -0.19, "PBE0-D3(BJ)": -0.13, "r²SCAN-D4": -0.2, "B2GP-PLYP-D3(BJ)": -0.15}, "agreement": "They agree on its sign, and span 0.07 eV (37% of ωB97M-V's).", "of_which_eV": {"zero-point": -0.12, "spin–orbit": 0.0}, "dissociation_energy_of_Mo(CO)4(PF3)⁻_into_these_in_ωB97M-V_eV": 1.82}, {"ion pair": "e⁻ + Mo(CO)4(PF3) → Mo(CO)3(PF3)⁻ + CO⁺ + e⁻", "eV": {"ωB97M-V": 14.03, "PBE0-D3(BJ)": 13.85, "r²SCAN-D4": 13.63, "B2GP-PLYP-D3(BJ)": 13.87}, "agreement": "They agree on its sign, and span 0.40 eV (3% of ωB97M-V's).", "of_which_eV": {"zero-point": -0.12, "spin–orbit": 0.0}}]}, {"parts": [{"species": "Mo(CO)4", "name": "tetracarbonylmolybdenum", "spins": {"Mo(CO)4": "singlet"}, "notes": ["Its ions weren't calculated here."]}, {"species": "PF3", "name": "phosphorus trifluoride", "spins": {"PF3": "singlet", "PF3⁺": "doublet", "PF3⁻": "doublet"}, "in_ωB97M-V_eV": {"adiabatic ionisation energy": 11.4, "adiabatic electron affinity": -0.36}}], "thresholds": [{"bond dissociation energy at 0 K": "Mo(CO)4(PF3) → Mo(CO)4 + PF3", "eV": {"ωB97M-V": 1.48, "PBE0-D3(BJ)": 1.55, "r²SCAN-D4": 1.52, "B2GP-PLYP-D3(BJ)": 1.65}, "agreement": "They agree on its sign, and span 0.17 eV (11% of ωB97M-V's).", "of_which_eV": {"zero-point": -0.05, "spin–orbit": 0.0}}, {"dissociative ionisation": "e⁻ + Mo(CO)4(PF3) → Mo(CO)4 + PF3⁺ + 2 e⁻", "eV": {"ωB97M-V": 12.88, "PBE0-D3(BJ)": 12.74, "r²SCAN-D4": 12.54, "B2GP-PLYP-D3(BJ)": 12.9}, "agreement": "They agree on its sign, and span 0.36 eV (3% of ωB97M-V's).", "of_which_eV": {"zero-point": -0.02, "spin–orbit": 0.0}, "dissociation_energy_of_Mo(CO)4(PF3)⁺_into_these_in_ωB97M-V_eV": 4.94}, {"dissociative attachment": "e⁻ + Mo(CO)4(PF3) → Mo(CO)4 + PF3⁻", "eV": {"ωB97M-V": 1.85, "PBE0-D3(BJ)": 1.76, "r²SCAN-D4": 1.69, "B2GP-PLYP-D3(BJ)": 1.99}, "agreement": "They agree on its sign, and span 0.30 eV (16% of ωB97M-V's).", "of_which_eV": {"zero-point": -0.14, "spin–orbit": 0.0}, "dissociation_energy_of_Mo(CO)4(PF3)⁻_into_these_in_ωB97M-V_eV": 3.86}]}], "notes": ["Some or all of the channels that give an ion of Mo(CO)4 are missing here, and they may need much less than those given."]}, "structures": [{"species": "Mo(CO)4(PF3)", "spin": "singlet", "in_ωB97X-D3(BJ)": {"parts": [{"part": "Mo", "count": 1, "Hirshfeld_charge_e": 0.22}, {"part": "CO", "count": 3, "distances_Å": {"Mo–C": 2.06}, "Hirshfeld_charge_e": -0.02}, {"part": "CO", "count": 1, "distances_Å": {"Mo–C": 1.935}, "Hirshfeld_charge_e": -0.12}, {"part": "PF3", "count": 1, "distances_Å": {"Mo–P": 2.333}, "Hirshfeld_charge_e": -0.01}], "angles_degrees": {"C–Mo–C": [88, 89, 91, 178], "C–Mo–P": [86, 89, 175]}, "zero_point_energy_eV": 1.201, "atoms_Å": "Mo 0.000 0.000 0.000; C -0.109 2.056 0.052; O -0.257 3.185 0.096; C 0.304 -0.058 2.032; O 0.412 -0.107 3.166; C -1.910 -0.056 0.305; O -3.048 -0.088 0.486; C -0.348 0.011 -2.026; O -0.603 0.003 -3.138; F 1.195 -3.220 -0.203; P -0.087 -2.331 -0.020; F -0.666 -3.056 1.239; F -0.982 -3.031 -1.097"}}, {"species": "Mo(CO)4(PF3)⁺", "spin": "doublet", "⟨S²⟩_in_ωB97M-V": 0.75, "spins_relaxed": ["doublet", "quartet"], "starts_relaxed": {"by the learned potential": 40, "by DFT": 5}, "in_ωB97X-D3(BJ)": {"parts": [{"part": "Mo", "count": 1, "Hirshfeld_charge_e": 0.39, "Hirshfeld_spin": 0.74}, {"part": "CO", "count": 1, "distances_Å": {"Mo–C": 2.124}, "Hirshfeld_charge_e": 0.12, "Hirshfeld_spin": 0.04}, {"part": "CO", "count": 2, "distances_Å": {"Mo–C": 2.113}, "Hirshfeld_charge_e": 0.11, "Hirshfeld_spin": 0.04}, {"part": "CO", "count": 1, "distances_Å": {"Mo–C": 2.01}, "Hirshfeld_charge_e": 0.08, "Hirshfeld_spin": 0.11}, {"part": "PF3", "count": 1, "distances_Å": {"Mo–P": 2.406}, "Hirshfeld_charge_e": 0.19, "Hirshfeld_spin": 0.03}], "angles_degrees": {"C–Mo–C": [85, 87, 93, 94, 95, 179], "C–Mo–P": [85, 86, 95, 179]}, "zero_point_energy_eV": 1.18, "atoms_Å": "Mo 0.000 0.000 0.000; C -0.001 2.124 -0.030; O -0.046 3.250 -0.061; C 0.273 -0.151 2.090; O 0.390 -0.257 3.207; C -2.003 -0.120 0.118; O -3.132 -0.191 0.179; C -0.235 0.144 -2.086; O -0.398 0.232 -3.199; F 1.113 -3.132 -0.699; P -0.037 -2.406 0.032; F -0.015 -3.127 1.397; F -1.270 -3.077 -0.611"}}, {"species": "Mo(CO)4(PF3)⁻", "spin": "doublet", "⟨S²⟩_in_ωB97M-V": 0.76, "spins_relaxed": ["doublet", "quartet"], "starts_relaxed": {"by the learned potential": 22, "by DFT": 4}, "in_ωB97X-D3(BJ)": {"parts": [{"part": "Mo", "count": 1, "Hirshfeld_charge_e": 0.05, "Hirshfeld_spin": 0.38}, {"part": "CO", "count": 4, "distances_Å": {"Mo–C": 2.028}, "Hirshfeld_charge_e": -0.21, "Hirshfeld_spin": 0.16}, {"part": "PF3", "count": 1, "distances_Å": {"Mo–P": 2.204}, "Hirshfeld_charge_e": -0.24, "Hirshfeld_spin": -0.01}], "angles_degrees": {"C–Mo–C": [89, 90, 172], "C–Mo–P": [93, 95]}, "zero_point_energy_eV": 1.163, "atoms_Å": "Mo 0.000 0.000 0.000; C -0.579 1.545 -1.179; O -0.880 2.432 -1.858; C -0.160 1.188 1.635; O -0.217 1.872 2.567; C 0.308 -1.607 1.209; O 0.517 -2.516 1.891; C -0.105 -1.249 -1.602; O -0.129 -1.954 -2.517; F 3.275 -0.179 0.679; P 2.142 0.448 -0.259; F 2.709 1.939 -0.141; F 2.929 0.134 -1.615"}}], "notes_on_the_results": {"doubts": ["ωB97M-V lies 0.53 eV outside the other functionals' range for e⁻ + Mo(CO)4(PF3) → Mo(CO)3(PF3)⁺ + CO + 2 e⁻ (and over 0.3 eV for the adiabatic ionisation energy), so the main value is unsure. In smaller compounds of transition metals where it did so, CCSD(T) usually lay towards the others."]}, "run_times": ["ωB97X-D3(BJ) relaxations of a neutral species, with its vibrations, and its single points in four functionals and with spin–orbit coupling, and its ions at that structure, its Hartree–Fock orbitals and its dipole in small fields, in PySCF (13 atoms): 1,469 s on 16 vCPUs (AMD EPYC).", "search over the ions' shapes, conformers and spins, with the learned potential OrbMol-v2, 3 runs (4 to 13 atoms): 19 to 102 s each on 4 vCPUs (AMD EPYC).", "ωB97X-D3(BJ) relaxations of a cation, with its vibrations, and its single points in four functionals and with spin–orbit coupling, in PySCF (13 atoms): 2,095 s on 16 vCPUs (AMD EPYC).", "ωB97X-D3(BJ) relaxations of an anion, with its vibrations, and its single points in four functionals and with spin–orbit coupling, in PySCF (13 atoms): 2,574 s on 16 vCPUs (Intel Xeon).", "search over shapes, conformers and spins, with the learned potential OrbMol-v2 (11 atoms): 38 s on 4 vCPUs (AMD EPYC).", "ωB97X-D3(BJ) relaxations of a neutral species, with its vibrations, and its single points in four functionals and with spin–orbit coupling, and its ions at that structure, its Hartree–Fock orbitals and its dipole in small fields, in PySCF (11 atoms): 2,907 s on 8 vCPUs (AMD EPYC).", "ωB97X-D3(BJ) relaxations of a cation, with its vibrations, and its single points in four functionals and with spin–orbit coupling, in PySCF (11 atoms): 2,921 s on 8 vCPUs (Intel Xeon).", "ωB97X-D3(BJ) relaxations of an anion, with its vibrations, and its single points in four functionals and with spin–orbit coupling, in PySCF (11 atoms): 4,354 s on 8 vCPUs (Intel Xeon).", "ωB97X-D3(BJ) relaxations of a neutral species, with its vibrations, and its single points in four functionals and with spin–orbit coupling, and its ions at that structure, its Hartree–Fock orbitals and its dipole in small fields, in PySCF, 2 runs (2 to 4 atoms): 21 to 63 s each on 4 vCPUs (AMD EPYC).", "ωB97X-D3(BJ) relaxations of a cation, with its vibrations, and its single points in four functionals and with spin–orbit coupling, in PySCF, 2 runs (2 to 4 atoms): 26 to 135 s each on 4 vCPUs (AMD EPYC).", "ωB97X-D3(BJ) relaxations of an anion, in PySCF (2 atoms): 14 s on 4 vCPUs (AMD EPYC).", "ωB97X-D3(BJ) relaxations of a neutral species, with its vibrations, and its single points in four functionals and with spin–orbit coupling, in PySCF (9 atoms): 640 s on 8 vCPUs (AMD EPYC).", "ωB97X-D3(BJ) relaxations of an anion, with its vibrations, and its single points in four functionals and with spin–orbit coupling, in PySCF (4 atoms): 226 s on 4 vCPUs (AMD EPYC)."]}